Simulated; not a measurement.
{"stack_from_the_bottom_up": "IrAl(110) | about 10 Å of melt-quenched TiN | IrAl(110)", "subject": "The electrical resistance and the adhesion of a thin melt-quenched film between two conductors, as at the floor of a via in a chip's wiring.", "series": ["Conductors on both sides of about 10 Å of melt-quenched TiN (what changes is the conductor)", "Liners between two crystals of IrAl(110) (what changes is the liner, which is one sheet, a film of about 1 nm, or a few such films)"], "method": {"structure": "Plane-wave PAW r²SCAN in our DFT code, at 0 K, with a smooth cutoff centred on 570 eV and no spin–orbit coupling. The slab has 190 atoms and 76 Å², with vacuum beyond it and a dipole correction. Its crystals share one plane lattice, at which each bulk was relaxed along the normal. Each lead's outer planes keep that bulk's spacing, and the upper ones move as one block. The rest was relaxed with 12 k-points in the plane and 0.2 eV of Gaussian smearing, without spin.", "search": "The film's atoms were placed at random and heated to 4750 K between frozen leads, at a chosen density, on the learned potential PET-MAD-XS. It was cooled at once or within up to 7 ps (with every mass set to 40 u), and then briefly warmed to 700 K with the leads and its thickness free. Of 45 such quenches, PET-MAD picked the lowest that kept both leads whole and were nowhere much ordered, or else the least ordered. r²SCAN relaxed 3, which can order one further, and its lowest is given. So they're small samples of a very fast quench, chosen against order, and neither the film's lowest form nor a deposited film.", "resistance": "Landauer transmission at zero bias between two semi-infinite perfect crystals, from plane-wave PAW DFT in our DFT code, in r²SCAN, PBEsol, LAK (the meta-GGA of Lebeda, Aschebrock and Kümmel) and PBEsol+SOC (with spin–orbit coupling), all on one structure. The junction's potential comes from a slab of 310 atoms, with about 15 Å or more of each crystal, k-points that span 38 Å or more, a Gaussian smearing of 0.1 eV and no search for lower electronic states. Each crystal's potential comes from a bulk run of its own. The plane waves fade out smoothly around 570 eV in r²SCAN, 480 eV in PBEsol, 570 eV in LAK and 480 eV in PBEsol+SOC. The conductance per area, G, is averaged over the electrons' energies at 300 K, with the atoms at rest, and is summed over 863 inequivalent k-points in r²SCAN, which the program refined. With G₁ and G₂ the perfect crystals' ballistic conductances, the specific resistance is 1/G − (1/G₁ + 1/G₂)/2, a formula that takes the arriving electrons' directions to be randomised. 1 fΩ m² is 10⁻¹⁵ Ω m².", "adhesion": "The stack is parted at the weakest rigid cut that was found, which may run through the film, along one of its faces or just inside a lead. The rigid work of separation leaves each half's atoms as they were. The potentials ranked 75 partings, and r²SCAN their best. The relaxed work is the same cut's, and is lowered by any energy that the quenched film frees by rearranging, so that cut or another may relax to much less. The whole film is also parted rigidly from each lead, which strips off any of its light atoms that have bonded to that lead, and can leave one with no neighbour. Each half keeps the stack's plane lattice, and for the relaxed work was shaken and relaxed by r²SCAN, with no search for reconstructions. The energies are single points with 22 k-points and 0.15 eV of smearing, extrapolated to none, each with a search for lower electronic states, which tries other magnetic orders in r²SCAN only. PBEsol and RPBE use r²SCAN's structures, scaled evenly to their own mean volume of the two leads."}, "checks_and_errors": {"resistance": "This method missed its lab check. On sharp joins of 27 pairs of elemental metals, the main method differed from the resistances measured in cold, mostly sputtered multilayers by a factor of 1.8 on average, with 16 too high, and several off by over threefold. A magnet counted by a quarter of the sum of its two spins' resistances. Without the 4 pairs that mix most in those samples the mean factor was 1.6. Where two pairs' measurements differ by over 75%, it ordered them rightly 83% of the time. Through a layer of h-BN it was many orders of magnitude under the one measurement, whose transferred sheet may not have been in clean contact. We found no usable measurement for a conducting liner, a residue or a compound's join. As a second code, SIESTA with TBtrans repeated 88 of our smaller junctions in PBEsol, on the same structures and by the same formula. Of those, 53 had a liner or residue, and 81 were drawn at random. It gave no result on 2 more. It hadn't finished 2 more. Our DFT code's whole resistance differed from SIESTA's by a median 1.9%, and by at most 17%.", "adhesion": "Works of adhesion missed our lab check, on 12 similar pairs, nearly all with Cu. Clean cells at 0 K differed from the measurements, most of which were made hot, by 99% of their size on average (10 too high).", "our_tests_of_these_stacks": "In 12 stacks without a quenched film, longer leads with refined k-points moved the resistance by under 4%, but by 9% through graphene, and in eight denser k-points moved the work by under 1%. The other samples show how much the arrangement matters. No wider repeat or slower quench was tried.", "limits": "Each sample is one small periodic patch, whose atoms are at rest. Semilocal functionals can make an oxide or a nitride conduct too well."}, "layers_in_r²SCAN": {"lower IrAl": {"crystal": "CsCl type", "surface_cells": 6, "principal_strains_in_the_plane_percent": [0.0, 0.0], "strain_along_the_normal_percent": 0.0}, "TiN": {"atoms": {"Ti": 35, "N": 35}, "atoms_per_nm2": 92.1, "range_of_their_heights_A": 9.78}, "upper IrAl": {"crystal": "CsCl type", "surface_cells": 6, "principal_strains_in_the_plane_percent": [0.0, 0.0], "strain_along_the_normal_percent": 0.0, "least_angle_between_its_closest_rows_and_those_of_the_crystal_below_deg": 0}}, "resistance": {"by_method": {"r²SCAN": {"specific_resistance_fOhm_m2": 15.7, "conductance_per_fOhm_m2": 0.05268, "perfect_crystal's_ballistic_conductance_per_fOhm_m2": 0.309, "percent_of_channels_reflected": 82.9, "program's_estimate_of_the_k_sum's_error_in_the_conductance_percent": 1.0}, "PBEsol": {"specific_resistance_fOhm_m2": 14.1, "conductance_per_fOhm_m2": 0.05828, "perfect_crystal's_ballistic_conductance_per_fOhm_m2": 0.324, "percent_of_channels_reflected": 82.0, "change_in_the_resistance_on_every_other_k_point_percent": -3.0}, "LAK": {"specific_resistance_fOhm_m2": 19.4, "conductance_per_fOhm_m2": 0.04364, "perfect_crystal's_ballistic_conductance_per_fOhm_m2": 0.282, "percent_of_channels_reflected": 84.5, "program's_estimate_of_the_k_sum's_error_in_the_conductance_percent": 1.0}, "PBEsol+SOC": {"specific_resistance_fOhm_m2": 14.8, "conductance_per_fOhm_m2": 0.0552, "perfect_crystal's_ballistic_conductance_per_fOhm_m2": 0.304, "percent_of_channels_reflected": 81.9, "change_in_the_resistance_on_every_other_k_point_percent": 0.0}}, "range_across_methods_as_percent_of_their_mean": 33.0, "what_it_adds_to_a_via_of_10_by_10_nm_in_r²SCAN_ohm": 157}, "adhesion": {"the weakest cut": {"rigid_work_of_separation_J_m2": {"r²SCAN": 3.3, "PBEsol": 3.44, "RPBE": 2.64}, "relaxed_work_of_separation_J_m2": {"r²SCAN": 2.68, "PBEsol": 2.79, "RPBE": 2.05}, "where": "The cut parts the whole film cleanly from the upper lead.", "work_functions_of_the_relaxed_faces_in_r²SCAN_eV": {"lower half": 3.52, "upper half": 5.1}}, "lower IrAl | TiN": {"rigid_work_of_parting_the_whole_film_from_that_lead_J_m2": {"r²SCAN": 4.06, "PBEsol": 4.17, "RPBE": 3.34}}, "TiN | upper IrAl": {"rigid_work_of_parting_the_whole_film_from_that_lead_J_m2": {"r²SCAN": 3.3, "PBEsol": 3.44, "RPBE": 2.64}}}, "other_samples": [{"r²SCAN_energy_over_the_given_form_J_m2": 0.208, "r²SCAN_specific_resistance_fOhm_m2": 14.3, "r²SCAN_rigid_work_of_separation_J_m2": 3.16, "r²SCAN_relaxed_work_of_separation_J_m2": 1.72, "notes": ["The film is disordered, apart from any layering.", "The cut parts the whole film cleanly from the upper lead.", "As the halves relaxed, 5 of the film's 70 atoms moved by over 0.5 Å, and the furthest went 1.9 Å."]}, {"r²SCAN_energy_over_the_given_form_J_m2": 0.472, "r²SCAN_specific_resistance_fOhm_m2": 15.5, "r²SCAN_rigid_work_of_separation_J_m2": 3.49, "r²SCAN_relaxed_work_of_separation_J_m2": 2.18, "notes": ["The film is disordered, apart from any layering.", "The cut parts the whole film cleanly from the lower lead.", "As the halves relaxed, 11 of the film's 70 atoms moved by over 0.5 Å, and the furthest went 1.8 Å."]}], "with_copper_for_comparison": {"Cu(111) | about 10 Å of melt-quenched TiN | Cu(111)": {"specific_resistance_fOhm_m2": {"r²SCAN": 4.5, "PBEsol": 4.15, "LAK": 4.62}, "rigid_work_of_separation_J_m2": {"r²SCAN": 2.14, "PBEsol": 2.34, "RPBE": 1.53}, "notes": ["The cut parts the whole film cleanly from the lower lead."]}}, "bonds_and_charges_in_r²SCAN": {"TiN": {"its_atoms": {"Ti": {"atoms": 35, "mean_bader_charge_e": 1.75}, "N": {"atoms": 35, "mean_bader_charge_e": -1.69}}, "their_neighbours": {"N-N": {"shortest_A": 2.47}, "N-Al": {"shortest_A": 1.86, "within_2.3_A": {"for_each_atom": 0.2, "mean_A": 2.01}}, "N-Ti": {"shortest_A": 1.84, "within_2.59_A": {"for_each_atom": 4.4, "mean_A": 2.07}}, "N-Ir": {"shortest_A": 2.08, "within_2.54_A": {"for_each_atom": 0.1, "mean_A": 2.21}}, "Ti-N": {"shortest_A": 1.84, "within_2.59_A": {"for_each_atom": 4.4, "mean_A": 2.07}}, "Ti-Al": {"shortest_A": 2.69, "within_3.19_A": {"for_each_atom": 0.7, "mean_A": 2.94}}, "Ti-Ti": {"shortest_A": 2.57, "within_3.48_A": {"for_each_atom": 7.5, "mean_A": 3.03}}, "Ti-Ir": {"shortest_A": 2.53, "within_3.43_A": {"for_each_atom": 0.7, "mean_A": 2.82}}}, "the_leads'_atoms_that_it_touches_beyond_that_range": {"Al": {"atoms": 12, "mean_bader_charge_e": 2.17}, "Ir": {"atoms": 12, "mean_bader_charge_e": -2.41}}}, "the leads' deeper relaxed planes": {"lower IrAl": {"Al": {"atoms": 12, "mean_bader_charge_e": 2.32}, "Ir": {"atoms": 12, "mean_bader_charge_e": -2.3}}, "upper IrAl": {"Ir": {"atoms": 12, "mean_bader_charge_e": -2.25}, "Al": {"atoms": 12, "mean_bader_charge_e": 2.32}}}, "net_bader_charge_e_per_nm2": {"lower IrAl": -2.0, "TiN": 2.8, "upper IrAl": -0.8}}, "notes": ["The film is disordered, apart from any layering: in its most ordered slice of 16 heavy atoms, the strongest Bragg peak off the normal has 0.80 of a lattice's amplitude, against 0.68 for random places.", "Of its 35 N atoms, the lower lead bonds to 2 and the upper to 5.", "As the halves relaxed, none of the film's 70 atoms moved by over 0.5 Å, and the furthest went 0.3 Å.", "r²SCAN found moments of up to 0.6 μB in the lower half and 0.8 μB in the rigid lower half, counting the slab's far faces.", "PBEsol found moments of up to 0.3 μB in the lower half and 0.6 μB in the rigid lower half, counting the slab's far faces.", "RPBE found moments of up to 0.5 μB in the lower half and 0.7 μB in the rigid lower half, counting the slab's far faces."], "structure": {"about": "The relaxed slab. Its first 24 atoms and its next 24 are perfect crystal, which the lower and the upper lead continue.", "cell_A": [[8.9808, 0.0, 0.0], [2.9936, 8.4672, 0.0], [0.0, 0.0, 43.0]], "atoms_A": [["Al", 4.49, 2.117, 8.617], ["Al", 4.49, 6.35, 8.617], ["Al", 1.497, 2.117, 8.617], ["Al", 10.478, 6.35, 8.617], ["Al", 7.484, 2.117, 8.617], ["Al", 7.484, 6.35, 8.617], ["Ir", 2.994, 0.0, 8.617], ["Ir", 2.994, 4.234, 8.617], ["Ir", 0.0, 0.0, 8.617], ["Ir", 8.981, 4.234, 8.617], ["Ir", 5.987, 0.0, 8.617], ["Ir", 5.987, 4.234, 8.617], ["Al", 4.49, 0.0, 6.5], ["Al", 4.49, 4.234, 6.5], ["Al", 1.497, 0.0, 6.5], ["Al", 1.497, 4.234, 6.5], ["Al", 7.484, 0.0, 6.5], ["Al", 7.484, 4.234, 6.5], ["Ir", 5.987, 6.35, 6.5], ["Ir", 2.994, 2.117, 6.5], ["Ir", 2.994, 6.35, 6.5], ["Ir", 8.981, 2.117, 6.5], ["Ir", 8.981, 6.35, 6.5], ["Ir", 5.987, 2.117, 6.5], ["Ir", 4.453, 6.365, 33.978], ["Ir", 1.459, 2.132, 33.978], ["Ir", 10.44, 6.365, 33.978], ["Ir", 7.446, 2.132, 33.978], ["Ir", 7.446, 6.365, 33.978], ["Ir", 4.453, 2.132, 33.978], ["Al", 2.956, 0.015, 33.978], ["Al", 2.956, 4.249, 33.978], ["Al", 8.943, 0.015, 33.978], ["Al", 8.943, 4.249, 33.978], ["Al", 5.95, 0.015, 33.978], ["Al", 5.95, 4.249, 33.978], ["Ir", 1.459, 0.015, 36.094], ["Ir", 10.44, 4.249, 36.094], ["Ir", 7.446, 0.015, 36.094], ["Ir", 7.446, 4.249, 36.094], ["Ir", 4.453, 0.015, 36.094], ["Ir", 4.453, 4.249, 36.094], ["Al", 2.956, 2.132, 36.094], ["Al", 2.956, 6.365, 36.094], ["Al", 8.943, 2.132, 36.094], ["Al", 8.943, 6.365, 36.094], ["Al", 5.95, 2.132, 36.094], ["Al", 5.95, 6.365, 36.094], ["Al", 1.55, 0.148, 14.974], ["Al", 1.49, 4.202, 14.926], ["Al", 10.497, 8.445, 15.036], ["Al", 7.52, 4.241, 15.133], ["Al", 7.49, 8.457, 15.024], ["Al", 4.434, 4.174, 14.836], ["Ir", 3.01, 6.29, 15.02], ["Ir", 9.024, 2.119, 14.969], ["Ir", 9.02, 6.304, 14.961], ["Ir", 6.049, 2.101, 14.867], ["Ir", 5.837, 6.191, 14.979], ["Ir", 3.019, 2.171, 15.086], ["Al", 4.473, 6.35, 12.818], ["Al", 1.53, 2.112, 12.864], ["Al", 10.477, 6.358, 12.869], ["Al", 7.496, 2.1, 12.839], ["Al", 7.474, 6.327, 12.912], ["Al", 4.484, 2.097, 12.871], ["Ir", 2.975, 4.243, 12.796], ["Ir", 0.02, -0.004, 12.849], ["Ir", 8.967, 4.213, 12.815], ["Ir", 8.978, 8.44, 12.822], ["Ir", 5.998, 4.233, 12.799], ["Ir", 5.995, 8.439, 12.878], ["Al", 4.499, 4.234, 10.708], ["Al", 1.499, -0.005, 10.723], ["Al", 10.462, 4.23, 10.703], ["Al", 7.482, -0.006, 10.724], ["Al", 7.486, 4.229, 10.705], ["Al", 4.497, -0.008, 10.724], ["Ir", 2.998, 2.11, 10.744], ["Ir", 2.987, 6.35, 10.726], ["Ir", 8.986, 2.106, 10.727], ["Ir", 8.976, 6.34, 10.733], ["Ir", 5.985, 2.114, 10.731], ["Ir", 5.993, 6.359, 10.732], ["Ir", 4.531, 0.003, 27.478], ["Ir", 4.41, 4.228, 27.657], ["Ir", 4.518, 8.417, 27.551], ["Ir", 10.369, 4.237, 27.69], ["Ir", 7.497, 0.032, 27.67], ["Ir", 7.406, 4.134, 27.753], ["Al", 5.922, 2.162, 27.804], ["Al", 6.002, 6.324, 27.662], ["Al", 2.881, 2.158, 27.356], ["Al", 2.9, 6.3, 27.37], ["Al", 8.976, 2.115, 27.271], ["Al", 9.051, 6.363, 27.677], ["Ir", 4.414, 2.111, 29.778], ["Ir", 4.452, 6.363, 29.77], ["Ir", 1.462, 2.103, 29.75], ["Ir", 10.454, 6.377, 29.809], ["Ir", 7.466, 2.123, 29.817], ["Ir", 7.454, 6.377, 29.756], ["Al", 5.915, 4.236, 29.769], ["Al", 2.976, 0.013, 29.674], ["Al", 2.933, 4.246, 29.711], ["Al", 8.973, 0.015, 29.713], ["Al", 8.939, 4.227, 29.764], ["Al", 5.945, 0.02, 29.728], ["Ir", 4.442, 4.238, 31.869], ["Ir", 1.465, 0.007, 31.864], ["Ir", 10.442, 4.242, 31.869], ["Ir", 7.454, 0.018, 31.876], ["Ir", 7.444, 4.263, 31.873], ["Ir", 4.448, 0.005, 31.859], ["Al", 5.94, 6.366, 31.867], ["Al", 2.938, 2.119, 31.868], ["Al", 2.963, 6.365, 31.881], ["Al", 8.959, 2.123, 31.874], ["Al", 8.953, 6.371, 31.879], ["Al", 5.947, 2.122, 31.865], ["Ti", 4.851, 7.244, 22.526], ["Ti", 6.815, 1.274, 19.662], ["N", 5.249, 5.24, 21.941], ["N", 2.813, 6.552, 18.532], ["N", 6.433, 2.958, 24.412], ["Ti", 7.198, 6.151, 17.323], ["Ti", 9.473, 4.155, 21.812], ["Ti", 8.688, 4.407, 18.956], ["Ti", 2.691, 0.288, 25.172], ["Ti", 5.457, 3.439, 17.207], ["N", 8.62, 6.341, 23.581], ["Ti", 8.565, 6.917, 20.265], ["N", 6.992, 5.331, 26.109], ["N", 10.136, 5.502, 20.466], ["N", 1.21, 0.254, 23.797], ["N", 10.4, 4.172, 17.905], ["N", 9.905, 8.23, 21.135], ["Ti", 1.01, 2.223, 23.934], ["N", 7.221, 8.102, 16.882], ["N", 2.655, 2.211, 25.182], ["N", 8.751, 2.247, 22.061], ["N", 10.307, 4.239, 23.67], ["Ti", 8.699, 8.351, 22.713], ["N", 8.722, 2.032, 25.318], ["N", 8.648, 2.025, 18.819], ["N", 4.373, 7.354, 16.325], ["Ti", 4.55, 2.378, 24.369], ["N", 4.547, 0.564, 19.632], ["N", 5.939, 1.694, 17.885], ["N", 10.36, 8.307, 24.058], ["Ti", 9.078, 8.219, 17.415], ["Ti", 10.596, 6.306, 23.82], ["N", 4.324, 4.031, 18.633], ["Ti", 7.627, 6.905, 25.115], ["N", 2.45, 3.106, 21.04], ["N", 7.752, 4.911, 20.743], ["N", 5.927, 6.364, 18.876], ["N", 4.077, 4.26, 24.107], ["Ti", 10.427, 5.958, 17.181], ["Ti", 7.08, 5.783, 22.429], ["N", 6.944, 7.485, 21.585], ["Ti", 6.819, 2.783, 22.447], ["Ti", 2.594, 4.43, 19.474], ["Ti", 2.94, 8.25, 25.367], ["Ti", 6.737, 1.144, 25.333], ["Ti", 3.864, 1.195, 17.791], ["Ti", 4.234, 2.097, 20.857], ["Ti", 5.683, 4.67, 20.145], ["Ti", 4.428, 5.929, 17.686], ["N", 4.144, 8.364, 21.002], ["Ti", 2.456, 4.178, 25.345], ["Ti", 7.972, 3.912, 25.094], ["N", 6.061, 2.79, 20.579], ["N", 4.804, 1.684, 22.621], ["Ti", 7.709, 2.195, 17.129], ["Ti", 5.829, 8.031, 19.888], ["N", 8.837, 6.416, 18.323], ["N", 4.765, 0.441, 25.222], ["Ti", 11.422, 7.057, 20.414], ["Ti", 3.251, 8.373, 17.75], ["Ti", 3.419, 4.648, 22.293], ["N", 7.3, 4.123, 17.449], ["Ti", 1.024, 1.725, 20.263], ["Ti", 1.43, 2.379, 17.309], ["N", 2.905, 6.558, 22.409], ["Ti", 8.579, 0.286, 22.432], ["N", 2.938, 6.266, 25.355], ["N", 5.977, 6.826, 24.181], ["N", 2.016, 0.921, 18.555], ["Ti", 4.919, 5.487, 25.265]]}, "run_times": ["r²SCAN relaxation of a bulk crystal, in our DFT code (2 atoms): 9 s on 16 vCPUs (AMD EPYC).", "r²SCAN relaxation of the bulk crystals on their common plane lattice, in our DFT code (2 atoms): 38 s on 16 vCPUs (Intel Xeon).", "melting and quenching of the film with the learned potentials PET-MAD-XS and PET-MAD (190 atoms): 1,805 s on 16 vCPUs (AMD EPYC).", "r²SCAN relaxation of the stack, in our DFT code, 3 runs (190 atoms): 42 to 91 s each on one H100.", "r²SCAN single point, in our DFT code, 12 runs (130 to 190 atoms): 86 to 307 s each on one H100.", "search for the weakest rigid cut with the learned potentials PET-MAD-XS and PET-MAD, 3 runs (190 atoms): 98 to 118 s each on 16 vCPUs (AMD EPYC, Intel Xeon).", "r²SCAN single point, in our DFT code, 8 runs (60 atoms): 1,663 to 3,584 s each on 16 vCPUs (AMD EPYC, Intel Xeon).", "r²SCAN relaxation of one of the parted halves, in our DFT code, 4 runs (130 atoms): 29 to 59 s each on one H100.", "PBEsol relaxation of a bulk crystal, in our DFT code (2 atoms): 21 s on 16 vCPUs (Intel Xeon).", "PBEsol single point, in our DFT code, 4 runs (130 to 190 atoms): 47 to 55 s each on one H100.", "RPBE relaxation of a bulk crystal, in our DFT code (2 atoms): 15 s on 16 vCPUs (AMD EPYC).", "RPBE single point, in our DFT code, 4 runs (130 to 190 atoms): 44 to 68 s each on one H100.", "r²SCAN relaxation of one of the parted halves, in our DFT code, 3 runs (60 atoms): 137 to 286 s each on 16 vCPUs (AMD EPYC, Intel Xeon, Intel Xeon Platinum 8259CL).", "PBEsol single point, in our DFT code, 3 runs (60 atoms): 722 to 1,150 s each on 16 vCPUs (Intel Xeon).", "RPBE single point, in our DFT code, 3 runs (60 atoms): 427 to 1,008 s each on 16 vCPUs (AMD EPYC, Intel Xeon).", "r²SCAN transmission in our DFT code, 5 runs (310 atoms): 180 to 1,336 s each on one H100.", "PBEsol transmission in our DFT code (310 atoms): 135 s on one H100.", "LAK transmission in our DFT code, 2 runs (310 atoms): 202 to 1,718 s each on one H100.", "transmission in our DFT code, with no result as it ran out of memory: 137 s on one H100.", "PBEsol+SOC transmission in our DFT code, in which at least one calculation stopped for want of memory: 4 s on 32 vCPUs (AMD EPYC).", "PBEsol+SOC transmission in our DFT code (310 atoms): 1,195 s on one H100."]}